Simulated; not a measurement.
{"material": "amorphous SiO₂/largely crystalline HfO₂ with an oxide layer of 75% Y and 25% Mo", "family": "dipole layers between amorphous silica and largely crystalline hafnia", "design": {"dopant": "Y", "codopant": "Mo", "share": 25}, "added_cations_1e14_per_cm2": {"Mo": 1.81, "Y": 5.44}, "method": "Learned potentials made this structure. NEP89 quenched the two films, and PET-MAD relaxed them, and then, with every mass set to 25 u, melted the middle of the stack at 5000 K, held it at 3200 K for 4.5 ps, cooled it to 1400 K in 9 ps and then to 100 K, and relaxed it. r²SCAN at 500 eV (PAW, Γ point, dipole correction) then relaxed it for up to 12 steps, towards 0.12 eV/Å. Atoms tagged 0 stayed where the potentials put them, and those tagged 2 moved as one body. The undoped stacks' and crystalline oxides' values were calculated beforehand in the DFT code, with the same PAW files. A threshold shift is the vacuum step of a blank, which is the same stack with a layer of HfO₂, less this stack's.", "check_against_measurements": "This method missed its check: for six elements, differences between mean shifts were 0.32 V off, where 0.25 was allowed and predicting no change gives 0.44. That supports a large change's direction, and not its size. The other quantities are unchecked. No measured shift was compared for Mo. Measured with Y alone, in other stacks: −0.14 V for 0.1 nm of its oxide, and −0.22 V for 0.7 nm (Zheng et al., IEEE Transactions on Electron Devices, 2022).", "limits": "There is no silicon channel, gate metal or fixed charge, and the layer was put at the interface by hand. The potentials have no explicit long-range electrostatics. PET-MAD's energies favour large dipoles more than r²SCAN's do, so it probably exaggerates differences between layers. The slab's free faces can set its gap. The melt's height is fixed by an assumed volume for each oxide, which the added thickness mostly repeats.", "note": "This is one small glass. Its step scatters from glass to glass by 0.6 to 1.2 V, depending on the layer, so only the mean of many is a prediction. A state's shares are as the DFT code divides it among the atoms, and another division would give other shares.", "zero_of_the_shifts": "The blank only adds HfO₂ to HfO₂, which should shift nothing, yet its vacuum step lies 0.26 ± 0.05 V from that of the stack with no layer, for an unknown cause. So the zero of these shifts is unsure by about that much, and those from the blank were mostly more negative than the measured ones.", "threshold_shift_of_all_cells_V": {"mean": -0.419, "standard_error": 0.08, "cells": 128, "mean_from_the_stack_with_no_layer": -0.154}, "r2SCAN": {"vacuum_step_hafnia_less_silica_eV": -1.119, "slab_gap_eV": 2.48, "highest_filled_state_shares": {"O": 0.95, "Si": 0.0, "Hf": 0.04, "Mo": 0.0, "Y": 0.0}, "lowest_empty_state_shares": {"O": 0.38, "Si": 0.0, "Hf": 0.04, "Mo": 0.58, "Y": 0.01}, "threshold_shift_V": -0.526, "largest_force_left_eV_per_angstrom": 0.07, "dopants": {"Mo": {"effective_coordination_number": 4.1, "oxygen_bond_angstrom": 1.795, "share_of_its_oxygens_on_Si": 0.0, "share_of_its_oxygens_on_Hf": 0.33}, "Y": {"effective_coordination_number": 5.12, "oxygen_bond_angstrom": 2.251, "share_of_its_oxygens_on_Si": 0.45, "share_of_its_oxygens_on_Hf": 0.48}}, "Si_O_Si_bridges": 43, "oxygens_on_one_Si": 10, "O_O_bonds": 0}, "structure_from_the_learned_potentials": {"cell_angstrom": [10.5, 10.5, 30.0], "elements": "O O O O O O Si Si Si O O O Si O Si Si Si Si O O O O O Si O O O Si O O Si O O O Si O O O Si O O Si O O O O O Si Si O Si O O O O O Si O O Si O Si O Si Si Si O O Si O O O O Hf Hf O Hf Hf O O Hf O O O Hf O O O O O O O Hf O Hf O O O O O Hf Hf O O O Hf Hf Hf O Hf O Hf O O O Hf O Hf O O O O O Hf O O O O O Hf O O Hf O Hf O O O Hf O O Hf Hf O Mo O O O Y O O Y O O O Mo Y Y O O O Y O O O O Y", "tags": "11001100000011010001100001110101101101101100000100001011100001010101011112222112122221212122212121222122211211112112121221211112221211111111221211111111111111111111111", "positions_angstrom": [[0.442, 5.703, 12.391], [3.3, 5.439, 10.918], [2.245, 6.961, 6.122], [9.739, 0.756, 5.335], [1.079, 1.415, 11.298], [7.784, 10.366, 9.642], [4.377, 3.445, 6.903], [8.325, 4.834, 6.684], [2.793, 5.748, 7.05], [3.972, 4.904, 6.271], [1.731, 2.239, 8.974], [9.006, 8.667, 5.663], [5.191, 0.093, 13.234], [1.299, 9.453, 12.53], [6.05, 4.673, 8.912], [8.546, 0.868, 10.657], [5.438, 9.182, 6.74], [8.047, 7.608, 6.46], [8.058, 1.578, 7.106], [6.198, 3.797, 12.825], [3.808, 7.935, 10.509], [2.16, 9.079, 7.873], [0.265, 2.458, 6.912], [9.608, 6.411, 8.695], [4.755, 3.789, 8.464], [6.774, 3.908, 10.143], [9.799, 9.21, 14.842], [0.56, 10.266, 11.421], [3.973, 8.956, 6.064], [8.662, 4.264, 11.982], [6.451, 1.424, 6.984], [7.607, 1.895, 11.488], [4.877, 1.402, 12.375], [10.213, 9.863, 7.542], [9.978, 5.01, 11.361], [0.38, 3.866, 10.546], [1.187, 9.284, 5.465], [5.534, 6.076, 9.529], [4.955, 1.332, 15.797], [9.506, 5.06, 7.796], [9.402, 6.041, 10.232], [4.86, 3.805, 13.8], [5.422, 9.258, 8.383], [1.712, 4.614, 7.522], [3.032, 2.526, 6.79], [6.487, 8.022, 6.333], [5.645, 2.652, 6.272], [3.962, 6.451, 9.869], [9.346, 2.083, 6.246], [3.34, 6.514, 8.363], [2.411, 8.58, 6.337], [6.914, 4.845, 7.531], [9.462, 0.062, 11.73], [8.411, 7.38, 8.069], [0.553, 9.559, 9.965], [9.55, 1.742, 9.678], [0.475, 2.341, 10.085], [0.404, 7.352, 8.466], [8.251, 6.157, 5.747], [1.647, 2.975, 7.544], [6.047, 0.08, 6.18], [4.07, 9.42, 11.035], [5.942, 1.275, 8.517], [7.275, 3.491, 11.641], [10.173, 9.781, 5.922], [6.197, 10.337, 9.319], [8.738, 3.546, 5.762], [5.599, 9.938, 10.742], [0.667, 8.96, 8.486], [5.074, 2.776, 15.084], [4.196, 9.349, 12.7], [4.338, 0.282, 14.68], [3.492, 3.556, 12.938], [2.051, 4.444, 23.132], [9.048, 4.438, 23.138], [0.3, 0.303, 22.841], [0.305, 7.028, 24.234], [5.398, 9.857, 17.739], [9.075, 0.042, 17.055], [7.302, 5.554, 22.854], [10.349, 9.007, 16.656], [7.302, 0.304, 22.847], [5.554, 5.884, 24.665], [0.284, 3.025, 22.65], [3.801, 1.775, 24.233], [2.722, 7.255, 14.61], [2.05, 0.635, 24.65], [5.49, 5.581, 17.049], [5.548, 3.072, 24.618], [2.022, 9.493, 21.052], [2.06, 8.328, 24.597], [3.818, 8.277, 22.645], [0.296, 1.776, 24.232], [1.62, 9.808, 16.423], [3.809, 7.03, 24.233], [2.295, 1.818, 20.118], [9.055, 8.325, 24.61], [9.353, 7.21, 19.711], [2.055, 5.888, 24.656], [2.043, 3.075, 24.6], [5.555, 9.69, 23.129], [0.366, 8.373, 20.53], [9.051, 0.63, 24.658], [3.804, 0.304, 22.839], [5.559, 8.326, 24.608], [7.247, 2.917, 20.56], [9.129, 0.287, 19.071], [5.554, 4.439, 23.141], [10.476, 7.036, 17.363], [5.657, 5.135, 18.921], [5.575, 4.28, 21.042], [3.665, 8.353, 20.484], [5.546, 0.63, 24.656], [0.058, 1.702, 18.88], [2.072, 4.261, 21.027], [7.299, 1.776, 24.24], [3.93, 3.969, 18.993], [9.05, 9.689, 23.131], [1.876, 1.303, 14.047], [9.058, 5.882, 24.662], [3.809, 3.026, 22.652], [3.791, 9.621, 18.935], [3.806, 5.552, 22.848], [2.507, 5.399, 19.353], [9.02, 9.452, 20.93], [5.606, 1.682, 20.353], [4.52, 5.293, 14.408], [9.042, 3.073, 24.616], [7.297, 3.023, 22.655], [2.053, 9.694, 23.125], [1.845, 7.114, 20.173], [0.301, 5.551, 22.848], [7.332, 8.341, 20.457], [4.27, 6.591, 19.692], [0.298, 3.083, 20.36], [7.15, 9.657, 18.922], [0.272, 9.541, 18.867], [7.053, 6.713, 19.223], [4.109, 6.562, 16.045], [5.545, 9.016, 21.004], [0.299, 8.275, 22.648], [7.307, 7.03, 24.24], [3.981, 2.722, 20.604], [7.308, 8.274, 22.65], [8.66, 6.6, 18.019], [3.138, 0.099, 10.543], [7.078, 3.798, 18.833], [6.698, 10.275, 13.561], [8.282, 0.229, 14.899], [9.121, 4.091, 20.99], [1.258, 2.438, 16.622], [0.67, 4.995, 16.755], [8.662, 1.559, 20.48], [0.758, 4.441, 18.844], [8.104, 7.805, 16.934], [0.87, 2.428, 14.895], [2.39, 9.422, 14.336], [2.034, 0.676, 18.25], [2.621, 5.851, 17.268], [6.362, 0.645, 16.303], [4.096, 1.046, 17.157], [3.375, 2.152, 11.181], [1.138, 4.197, 14.609], [9.663, 2.015, 14.66], [8.87, 5.061, 17.234], [4.875, 8.37, 16.61], [2.496, 5.627, 12.986]]}, "structure_after_r2SCAN": {"cell_angstrom": [10.5, 10.5, 30.0], "elements": "O O O O O O Si Si Si O O O Si O Si Si Si Si O O O O O Si O O O Si O O Si O O O Si O O O Si O O Si O O O O O Si Si O Si O O O O O Si O O Si O Si O Si Si Si O O Si O O O O Hf Hf O Hf Hf O O Hf O O O Hf O O O O O O O Hf O Hf O O O O O Hf Hf O O O Hf Hf Hf O Hf O Hf O O O Hf O Hf O O O O O Hf O O O O O Hf O O Hf O Hf O O O Hf O O Hf Hf O Mo O O O Y O O Y O O O Mo Y Y O O O Y O O O O Y", "tags": "11001100000011010001100001110101101101101100000100001011100001010101011112222112122221212122212121222122211211112112121221211112221211111111221211111111111111111111111", "positions_angstrom": [[0.471, 5.723, 12.396], [3.306, 5.395, 10.876], [2.245, 6.961, 6.122], [9.739, 0.756, 5.335], [1.125, 1.406, 11.292], [7.82, 10.376, 9.61], [4.377, 3.445, 6.903], [8.325, 4.834, 6.684], [2.793, 5.748, 7.05], [3.972, 4.904, 6.271], [1.731, 2.239, 8.974], [9.006, 8.667, 5.663], [5.321, 0.047, 13.177], [1.393, 9.423, 12.455], [6.05, 4.673, 8.912], [8.594, 0.857, 10.638], [5.438, 9.182, 6.74], [8.047, 7.608, 6.46], [8.058, 1.578, 7.106], [6.262, 3.79, 12.762], [3.819, 7.901, 10.516], [2.16, 9.079, 7.873], [0.265, 2.458, 6.912], [9.608, 6.411, 8.695], [4.755, 3.789, 8.464], [6.819, 3.896, 10.104], [10.052, 9.132, 14.718], [0.61, 10.264, 11.405], [3.973, 8.956, 6.064], [8.714, 4.252, 11.963], [6.451, 1.424, 6.984], [7.66, 1.887, 11.461], [4.994, 1.362, 12.325], [10.213, 9.863, 7.542], [10.021, 5.021, 11.361], [0.428, 3.871, 10.564], [1.187, 9.284, 5.465], [5.544, 6.07, 9.536], [5.125, 1.298, 15.728], [9.506, 5.06, 7.796], [9.429, 6.041, 10.232], [4.944, 3.772, 13.743], [5.422, 9.258, 8.383], [1.712, 4.614, 7.522], [3.032, 2.526, 6.79], [6.487, 8.022, 6.333], [5.645, 2.652, 6.272], [3.968, 6.429, 9.858], [9.346, 2.083, 6.246], [3.34, 6.514, 8.363], [2.411, 8.58, 6.337], [6.914, 4.845, 7.531], [9.507, 0.052, 11.722], [8.411, 7.38, 8.069], [0.568, 9.579, 9.946], [9.595, 1.743, 9.673], [0.51, 2.349, 10.1], [0.404, 7.352, 8.466], [8.251, 6.157, 5.747], [1.647, 2.975, 7.544], [6.047, 0.08, 6.18], [4.128, 9.384, 11.01], [5.942, 1.275, 8.517], [7.339, 3.482, 11.594], [10.173, 9.781, 5.922], [6.226, 10.33, 9.307], [8.738, 3.546, 5.762], [5.668, 9.874, 10.727], [0.667, 8.96, 8.486], [5.189, 2.747, 15.016], [4.29, 9.319, 12.666], [4.498, 0.244, 14.628], [3.57, 3.514, 12.896], [2.239, 4.36, 22.965], [9.236, 4.353, 22.971], [0.488, 0.218, 22.673], [0.493, 6.943, 24.066], [5.585, 9.807, 17.622], [9.26, -0.049, 16.914], [7.491, 5.468, 22.686], [10.557, 8.934, 16.546], [7.491, 0.219, 22.68], [5.742, 5.799, 24.497], [0.472, 2.94, 22.482], [3.989, 1.69, 24.066], [2.828, 7.217, 14.516], [2.238, 0.55, 24.483], [5.648, 5.526, 16.87], [5.736, 2.988, 24.45], [2.2, 9.403, 20.879], [2.248, 8.243, 24.429], [4.007, 8.192, 22.478], [0.484, 1.691, 24.065], [1.822, 9.745, 16.329], [3.998, 6.945, 24.065], [2.478, 1.741, 20.008], [9.243, 8.24, 24.443], [9.472, 7.208, 19.51], [2.244, 5.803, 24.489], [2.231, 2.99, 24.432], [5.743, 9.605, 22.961], [0.55, 8.28, 20.37], [9.239, 0.545, 24.491], [3.992, 0.219, 22.671], [5.748, 8.241, 24.441], [7.417, 2.854, 20.386], [9.32, 0.207, 18.932], [5.742, 4.354, 22.974], [10.626, 6.97, 17.219], [5.823, 5.048, 18.728], [5.755, 4.218, 20.869], [3.848, 8.258, 20.324], [5.734, 0.545, 24.489], [0.254, 1.61, 18.761], [2.262, 4.192, 20.855], [7.487, 1.691, 24.073], [4.1, 3.888, 18.81], [9.238, 9.604, 22.964], [2.08, 1.252, 13.908], [9.246, 5.798, 24.495], [3.997, 2.94, 22.484], [3.974, 9.534, 18.793], [3.995, 5.467, 22.681], [2.677, 5.323, 19.171], [9.216, 9.386, 20.778], [5.774, 1.614, 20.187], [4.609, 5.263, 14.319], [9.23, 2.988, 24.449], [7.485, 2.938, 22.488], [2.241, 9.609, 22.958], [2.013, 7.013, 20.033], [0.489, 5.466, 22.68], [7.54, 8.253, 20.292], [4.431, 6.512, 19.488], [0.488, 3.02, 20.199], [7.34, 9.572, 18.774], [0.478, 9.469, 18.722], [7.203, 6.636, 19.036], [4.245, 6.534, 15.932], [5.734, 8.902, 20.833], [0.487, 8.19, 22.48], [7.495, 6.945, 24.072], [4.16, 2.663, 20.438], [7.497, 8.189, 22.483], [8.765, 6.565, 17.815], [3.217, 0.076, 10.503], [7.251, 3.719, 18.648], [6.831, 10.199, 13.464], [8.469, 0.092, 14.775], [9.306, 4.018, 20.824], [1.433, 2.316, 16.486], [0.773, 4.939, 16.61], [8.792, 1.47, 20.31], [0.927, 4.35, 18.674], [8.23, 7.77, 16.719], [1.04, 2.337, 14.771], [2.512, 9.377, 14.246], [2.232, 0.581, 18.158], [2.748, 5.786, 17.108], [6.542, 0.606, 16.196], [4.285, 1.013, 17.093], [3.45, 2.104, 11.177], [1.253, 4.122, 14.504], [9.848, 1.876, 14.529], [9.004, 5.03, 17.018], [5.052, 8.328, 16.488], [2.544, 5.588, 12.948]]}, "run_times": ["melt and quench of 2 cells with the learned potential PET-MAD, 64 runs (167 atoms): 3,238 to 5,527 s each on 4 vCPUs (AMD EPYC, Intel Xeon).", "r²SCAN relaxation, 128 runs (167 atoms): 131 to 953 s each on 16 vCPUs (AMD EPYC, Intel Xeon).", "HSE06 single point, 4 runs (167 atoms): 482 to 805 s each on 16 vCPUs (AMD EPYC, Intel Xeon)."]}